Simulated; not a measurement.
{"formula": "Nd2Cu2O5", "space_group": "Pbam", "property": "lattice thermal conductivity", "of": {"temperature_K": 600}, "method": {"name": "the phonons' Boltzmann equation with three-phonon, four-phonon and isotope scattering but none by spins, and wave-like tunnelling between branches, on forces from r²SCAN", "program": "Our DFT code, phono3py 4.13 and FourPhonon 1.3, with our own scripts for the force constants", "known_error": "In our tests near 300 K, some in PBEsol, crystals that were too anharmonic for this method or had imaginary modes came out at 0.3 to 4 times the measured value."}, "notes": ["The forces are those of the antiferromagnetic state that was calculated, at 0 K. Heat that the spins carry is left out, and so is their scattering of phonons. That scattering would lower the lattice's part, above all where the spins are disordered. In our test at 300 K, MnF₂, MnO and MnTe, and NiO and Fe₂O₃ with a U, came out at 0.7 to 1.4 times their measured conductivities, but Cr₂O₃ at 3.4 times.", "An element's sites are numbered in the order in which the structure lists them.", "Wavevectors q are in the reciprocal axes of the conventional cell.", "Our tests of these vibrations against measurement had no crystal with a partly filled 4f shell in the core.", "The remaining notes are on the crystal's structure and ground state.", "Nd is calculated as trivalent, with its 4f electrons held in the core, so their moment and levels are left out. Its PAW file is pslibrary's, regenerated with an added f projector that was set by agreement with VASP.", "r²SCAN can choose the wrong magnetic order, or give one to a crystal that really has none."], "caution": "Some of these results are doubtful; see the notes after them.", "structure": {"cell": {"a": 5.667, "b": 10.08, "c": 3.769}, "sites": [["Nd", "4g", 0.1504, 0.1491, 0], ["Cu", "4h", 0.1902, 0.4053, 0.5], ["O", "2b", 0, 0, 0.5], ["O", "4g", 0.2231, 0.3998, 0], ["O", "4h", 0.0857, 0.7067, 0.5]], "relaxed_in": "r²SCAN", "starting_structure": "a calculated one from the Materials Project"}, "values": {"conductivity_W_per_m_K": null}, "ground_state": {"method": "r²SCAN", "program": "our DFT code", "energy_above_hull_meV_per_atom": 31, "magnetic_order_without_4f_moments": "antiferromagnetic"}, "notes_on_the_results": {"notes": ["The conductivity isn't settled, since at 600 K the calculated widths of its phonons are on average 9.7% of their frequencies, and we trust this perturbation theory only up to 8%. The fitted force constants give no imaginary phonon.", "The solution itself came to 1.69 W/(m K), as a mean over directions. That and the figures below may be far off, and count as no values. In our tests, crystals that were too anharmonic mostly came out at 0.4 to 0.9 times their measured conductivities, but CuI at 4 times. The force constants were fitted to the forces in 40 randomly displaced supercells, with Born charges found by perturbation theory in our DFT code with PBEsol+U, on the crystal as relaxed in that, with a U of 7 eV on Cu.", "By direction, the solution came to 1.51 W/(m K) along a, 1.33 along b and 2.24 along c.", "The heat capacity is 3.29 MJ/(m³ K). In displacements as large as classical thermal motion's, the cubic forces are 23% of the harmonic ones. The strongest bonds set that figure, which says little of a loosely held atom. Over all the modes, most of which carry little heat, the phonons' widths are on average 9.7% of their frequencies. Four-phonon collisions make 14% of the scattering of those that carry the heat.", "Half of the heat is carried by phonons below 66 cm⁻¹, and nine tenths below 323, in a spectrum that reaches 703 and whose widest gap runs from 567 to 612. Half is carried by free paths of over 2.7 nm, in modes that hold 1.5% of the heat capacity. Half is carried by phonons that are faster than 2.5 km/s, and half by those that live longer than 1.1 ps. These medians follow whichever modes still carry the heat, so more scattering can raise them.", "By frequency, in steps of 50 cm⁻¹ from zero, the shares of the heat are 36, 26, 9, 6, 6, 4, 3, 1, 2 and 2%, with 5% above 500. By branch, counted from the lowest at each wavevector, the first 6 carry 19, 20, 15, 4, 3 and 3%, and the other 48 together 37%.", "These are the 8 modes with the largest shares of the heat on this mesh of 385 wavevectors, each with its number of equivalent wavevectors, its frequency, speed and lifetime, and their joint share: branch 3 at q = (1/7, 0, 0), ×2, 37 cm⁻¹, 4.1 km/s, 8.5 ps, 2.9%; branch 2 at q = (0, 0, 1/11), ×2, 26 cm⁻¹, 3.2 km/s, 13 ps, 2.5%; branch 2 at q = (0, 1/5, 0), ×2, 21 cm⁻¹, 3.1 km/s, 15 ps, 2.2%; branch 1 at q = (0, 1/5, 0), ×2, 19 cm⁻¹, 2.8 km/s, 20 ps, 2.2%; branch 2 at q = (1/7, 0, 0), ×2, 27 cm⁻¹, 3.1 km/s, 11 ps, 2.2%; branch 3 at q = (1/7, 1/5, 0), ×4, 57 cm⁻¹, 5.0 km/s, 2.6 ps, 2.1%; branch 1 at q = (1/7, 0, 0), ×2, 27 cm⁻¹, 3.1 km/s, 10 ps, 2.0%; branch 2 at q = (1/7, 1/5, 0), ×4, 32 cm⁻¹, 2.9 km/s, 7.2 ps, 2.0%. The modes nearest Γ also stand for the longer waves that the mesh misses, so their shares, and those of the lowest frequencies, depend on the mesh.", "It would be 11% higher without four-phonon scattering, the same with one isotope of each element, and the same by relaxation times, which treat every collision as resisting the flow. Tunnelling between modes gives 40% of it, or 0.68 W/(m K), which is left out of the shares of the heat above. Our own correction for the longest sound waves, which phono3py's mesh samples poorly, gives 8% of the conductivity. In grains of 100 nm, whose walls scatter every phonon, it is 1.59 W/(m K), or 94% as much. That includes 0.68 W/(m K) of tunnelling, which was calculated again with the walls' scattering added to the modes' widths. Of the heat in those grains, tunnelling aside, half is carried below 75 cm⁻¹ and nine tenths below 366, and the lowest three branches carry 49%. With tunnelling, the conductivity within such a grain is 1.40 W/(m K) along a, 1.23 along b and 2.14 along c. Tunnelling isn't calculated again for the mean values without four-phonon scattering and with one isotope of each element, but is held at 0.68 W/(m K).", "By the fitted force constants, the lowest optical mode at Γ is 66 cm⁻¹, moving the atoms mostly along c, with 85% of its kinetic energy on Nd; and the lowest mode of the waves that double the cell, at q = (1/2, 0, 1/2), is 40 cm⁻¹, with 74% of its kinetic energy on Nd and 25% on O (16% on O2). Under 40 cm⁻¹ the fit can be off by tens of cm⁻¹, and can hide a weak instability. A mode can be low because its atoms are heavy, so these shares needn't show which atom is held most loosely.", "At 600 K its phonons are strongly damped. Heat then also shifts their frequencies, which is left out, and can change the value by a third or more. The 4f levels of Nd, which scatter phonons and hold heat in a real crystal, are left out.", "A separate calculation of its harmonic spectrum, by frozen waves, found no imaginary mode at its own wavevectors.", "The remaining notes are on the crystal's structure and ground state.", "Another structure of this formula, one from Alexandria in space group C2/m, lies 5 meV per atom below the crystal.", "Without a U, the gap in r²SCAN of a compound with moments on an open d shell can be several times too narrow."]}, "run_times": {"this_property": ["Drawing of randomly displaced supercells: 3 s on 4 vCPUs (AMD EPYC).", "Our DFT code, r²SCAN single point, 44 runs (spin-polarised): from 44 s (108 atoms, 6 k-points) to 3.9 min (180 atoms, 6 k-points) on 16 vCPUs, summing to 80 min.", "Our DFT code, PBEsol+U single point, 2 runs (36 atoms, 24 k-points, spin-polarised): 40 s each on 4 vCPUs (AMD EPYC).", "Our DFT code, PBEsol+U single point (36 atoms, 90 k-points, spin-polarised): 36 s on 16 vCPUs (Intel Xeon).", "Our DFT code, PBEsol+U search for the lowest filling of the orbitals (36 atoms, 8 k-points, spin-polarised, light settings): 25 s on 4 vCPUs (AMD EPYC).", "Our DFT code, PBEsol+U relaxation (36 atoms, 24 k-points, spin-polarised, 8 steps): 1.7 min on 16 vCPUs (AMD EPYC).", "Our DFT code, PBEsol+U single point with band energies, 3 runs (36 atoms, 90 k-points, spin-polarised): from 35 s (bands at 24 k-points) to 52 s (bands at 57 k-points) on 16 vCPUs (AMD EPYC), summing to 2.0 min.", "Our DFT code, PBEsol+U DFPT permittivity and Born charges with their ground state (36 atoms, 48 k-points, 192-point k-mesh for the field's response in a reduced basis, spin-polarised): 13 min on 32 vCPUs (Intel Xeon).", "phono3py and FourPhonon, phonon Boltzmann transport with three-phonon scattering and randomly sampled four-phonon processes, after a fit of force constants to given forces (18 atoms, 385 three-phonon q-points): 3.3 min on 16 vCPUs (Intel Xeon).", "Together these used 30 vCPU-hours."]}}